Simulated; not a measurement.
{"formula": "Ni3Mn2V(PO4)6", "space_group": "R3", "property": "plasma frequency and Fermi velocity", "method": {"name": "r²SCAN+U (U = 2.4 eV on Ni, 1.7 eV on Mn and 1 eV on V)", "program": "The DFT code and BoltzTraP2 26.3.1", "known_error": "In our tests on 28 metals, its plasma frequencies missed the measured ones by 13% in the median and were mostly too high, most of all in the magnets Fe and FeSn, at 1.7 and 2.6 times the measured."}, "notes": ["BoltzTraP2 interpolated the bands from 226 irreducible k-points. The sums over the Fermi surface are at 300 K, without spin–orbit coupling. The plasma frequency is Drude's, unscreened. All electrons are taken to have one mean free path λ, which isn't calculated. Correlations that make electrons heavier are left out.", "These figures depend on the U, and this method can leave a real Mott insulator metallic.", "These are the figures of the magnetic order that is given, and can change much with that order.", "The remaining notes are on the crystal's structure and ground state.", "r²SCAN+U can choose the wrong magnetic order, or give one to a crystal that really has none."], "caution": "Some of these results are doubtful; see the notes after them.", "values": {"plasma_frequency_eV": 0.52, "rms_fermi_velocity_1e5_m_per_s": 0.61, "resistivity_times_mean_free_path_1e-16_ohm_m2": 122, "lowest_plasma_frequency_eV": 0.49, "highest_plasma_frequency_eV": 0.56, "resistivity_times_mean_free_path_along_best_axis_1e-16_ohm_m2": 99.5, "resistivity_times_mean_free_path_along_worst_axis_1e-16_ohm_m2": 137, "spin_polarisation_of_current_percent": 100}, "structure": {"cell": {"a": 8.511, "c": 20.418}, "sites": [["Ni", "3a", 0, 0, 0], ["Ni", "3a", 0, 0, 0.2153], ["Ni", "3a", 0, 0, 0.5003], ["Mn", "3a", 0, 0, 0.359], ["Mn", "3a", 0, 0, 0.8578], ["V", "3a", 0, 0, 0.7114], ["P", "9b", -0.0006, 0.706, 0.1057], ["P", "9b", 0.0393, 0.3708, 0.2736], ["O", "9b", -0.0055, 0.7964, 0.0432], ["O", "9b", 0.0168, 0.1881, 0.667], ["O", "9b", 0.0034, 0.8323, 0.776], ["O", "9b", 0.0298, 0.1896, 0.2893], ["O", "9b", 0.1333, 0.6747, 0.8353], ["O", "9b", 0.1402, 0.46, 0.2123], ["O", "9b", 0.1703, 0.6836, 0.0983], ["O", "9b", 0.1644, 0.4844, 0.6004]], "relaxed_in": "r²SCAN+U (U = 2.4 eV on Ni, 1.7 eV on Mn and 1 eV on V)", "starting_structure": "a calculated one from the Materials Project"}, "ground_state": {"method": "r²SCAN+U", "program": "dft", "energy_above_hull_meV_per_atom": 123, "magnetic_order": "ferromagnetic", "kind_of_order_is_decided_in_this_method": false}, "notes_on_the_results": {"notes": ["The plasma frequency is 0.49 eV in the ab plane and 0.56 along c, with a root mean square of 0.52.", "The resistivity times λ is 137 × 10⁻¹⁶ Ω m² in the ab plane and 99.5 along c, with a harmonic mean of 122.", "The mean plasma frequency is 0.52 eV for the majority spin and 0.00 eV for the minority spin, which add in squares. In these sums the two spins have 0.32 and 0.00 states per eV and atom. With one relaxation time, the current's spin polarisation is 100%, in favour of the majority spin.", "In this method it has few carriers, whose number rests on a slight overlap of the bands, so these figures are only rough.", "The remaining notes are on the crystal's structure and ground state.", "The Mn ions lie on a symmetry axis and, by a rough count from the net moment, may have their d level partly filled, and no run started from a Jahn–Teller distortion that alternates from ion to ion. So r²SCAN+U could have missed a gap that needs such a distortion, or an order of the orbitals or charges.", "The crystal comes out as a metal with its U, which suits insulators: a U favours moments, and an order of charges or orbitals that would open a gap can be missed."]}, "run_times": {"this_property": ["r²SCAN+U single point with band energies, 7 runs (36 atoms, 6×6×6 k-mesh, spin-polarised): from 87 s (bands at 40 k-points) to 3.7 min (bands at 160 k-points) on 16 vCPUs (AMD EPYC), summing to 21 min.", "BoltzTraP2, band interpolation and Boltzmann transport, 3 runs (36 atoms, 13 bands): from 3 s (90 irreducible k-points) to 4 s (40 irreducible k-points) on 4 vCPUs (AMD EPYC), summing to 10 s.", "Together these used 5.5 vCPU-hours."]}}